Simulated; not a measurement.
{"formula": "Sr2RhIrN2", "space_group": "Pmmm", "property": "band gap", "method": {"name": "HSE06, without phonons or spin–orbit coupling, but for the values that name the coupling", "program": "dft", "known_error": "In our tests HSE06 closed several narrow gaps, of up to 0.3 eV, and an optical one of 0.75 eV. A zero can also be false where the real crystal has a lower symmetry."}, "notes": ["The calculation keeps the crystal's symmetry, so it could miss a gap that needs orbitals or charges to order, or atoms to pair."], "structure": {"cell": {"a": 3.737, "b": 3.777, "c": 7.871}, "sites": [["Sr", "2q", 0, 0, 0.2485], ["Rh", "1f", 0.5, 0.5, 0], ["Ir", "1h", 0.5, 0.5, 0.5], ["N", "1b", 0.5, 0, 0], ["N", "1g", 0, 0.5, 0.5]], "relaxed_in": "r²SCAN", "starting_structure": "a calculated one from the Open Quantum Materials Database"}, "values": {"band_gap_eV": 0.0, "band_gap_with_spin_orbit_eV": 0.0}, "ground_state": {"method": "r²SCAN", "program": "dft", "energy_above_hull_meV_per_atom": 0, "band_gap_eV": 0.0, "band_gap_with_spin_orbit_eV": 0.0, "magnetic_order": "none"}, "notes_on_the_results": {"notes": ["When HSE06 is made self-consistent with spin–orbit coupling, there is still no gap."]}, "run_times": {"this_property": ["HSE06 single point with band energies (6 atoms, 128 k-points, bands at 5 k-points): 16 s on 16 vCPUs (AMD EPYC).", "HSE06 single point (6 atoms, 128 k-points): 13 s on 16 vCPUs (AMD EPYC).", "r²SCAN+SOC single point with band energies (6 atoms, 252 k-points, with a search for the band edges over many further k-points): 12 s on 16 vCPUs (AMD EPYC).", "HSE06+SOC single point with band energies (6 atoms, 128 k-points, bands at 2 k-points): 78 s on 16 vCPUs (AMD EPYC).", "Together these used 32 vCPU-minutes."]}}